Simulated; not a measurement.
{"formula": "BaAgF6", "space_group": "P-1", "property": "relaxed structure and formation energy", "method": {"name": "r²SCAN", "program": "dft", "known_error": "On oxides and halides in our tests, it missed measured formation enthalpies by 0.07 eV per atom and volumes by 1% on average. Its competing phases and elements may have used one too. Put on one zero, their energies agreed within 0.13 meV per atom in nine of ten, but about one magnetic run in fifty ended in another state."}, "notes": ["A learned potential took the relaxation's first steps, and DFT finished it. No distortion of lower symmetry was looked for, except any that an order of spins or orbitals brings, so the crystal may be unstable against one.", "The hull is built from a list of measured and predicted phases of these elements, in the same method. Most of those were relaxed by a learned potential and then loosely by DFT, which in a few left the potential's cell as it was.", "In our tests the cohesive energies of 22 transition metals missed by 0.4 eV per atom on average, and a compound carries its elements' errors in proportion.", "A label such as F1 counts that element's sites, in the structure's order.", "The formation energy is relative to fcc Ag, bcc Ba and F₂ molecules.", "Its gap is called direct or indirect in the zone of the magnetic cell, which is twice as large as the crystal's primitive cell and folds its bands.", "r²SCAN can choose the wrong magnetic order, or give one to a crystal that really has none."], "caution": "Some of these results are doubtful; see the notes after them.", "values": {"formation_energy_eV_per_atom": -2.258, "energy_above_hull_meV_per_atom": 0, "cohesive_energy_eV_per_atom": 3.53, "band_gap_eV": 0.72, "gap_is_direct": false, "least_direct_gap_eV": 0.79, "density_g_per_cm3": 5.17, "volume_Å3_per_atom": 14.43, "magnetic_order": "antiferromagnetic", "kind_of_order_is_decided_in_this_method": true, "net_moment_μB_per_formula_unit": 0.0, "dimensions_of_bonding": 3, "is_polar": false, "nearest_neighbours_Å": {"Ag–F": 1.93, "Ba–F": 2.73}, "neighbours": {"Ag": "6 F (4 at 1.93 and 2 at 2.10 Å) [AgF₆ octahedron, angles 84 to 96°]", "Ba": "12 F at 2.73 to 2.91 Å [BaF₁₂ cuboctahedron]", "F1": "1 Ag at 2.10 Å and 2 Ba at 2.73 and 2.75 Å", "F2": "1 Ag at 1.93 Å and 2 Ba at 2.88 and 2.90 Å", "F3": "1 Ag at 1.93 Å and 2 Ba at 2.84 and 2.91 Å"}, "shortest_distances_of_other_pairs_Å": {"Ag–Ba": 3.64}, "lowest_mixture_of_other_formulas": [{"formula": "BaAg2F8", "space_group": "I-4", "share_of_atoms": 0.688, "formation_energy_eV_per_atom": -2.065, "structure_is_by_analogy": true}, {"formula": "BaF2", "space_group": "Fm-3m", "share_of_atoms": 0.188, "formation_energy_eV_per_atom": -4.183, "structure_is_from": "the Materials Project"}, {"formula": "F2", "space_group": "C2/c", "share_of_atoms": 0.125, "formation_energy_eV_per_atom": -0.048, "structure_is_from": "the Materials Project"}], "energy_above_that_mixture_meV_per_atom": -48}, "structure": {"cell": {"a": 4.714, "b": 4.982, "c": 5.074, "alpha": 96.58, "beta": 98.62, "gamma": 98.28}, "sites": [["Ag", "1a", 0, 0, 0], ["Ba", "1h", 0.5, 0.5, 0.5], ["F", "2i", 0.067, 0.7573, 0.6559], ["F", "2i", 0.2308, 0.3328, 0.9407], ["F", "2i", 0.3413, 0.9388, 0.2304]], "relaxed_in": "r²SCAN", "before_relaxation": {"source": "a calculated one from the Open Quantum Materials Database", "space_group": "P-1", "cell": {"a": 4.611, "b": 4.838, "c": 4.901, "alpha": 95.82, "beta": 98.48, "gamma": 98.04}, "sites": [["Ag", "1a", 0, 0, 0], ["Ba", "1h", 0.5, 0.5, 0.5], ["F", "2i", 0.0623, 0.7637, 0.6355], ["F", "2i", 0.2265, 0.3591, 0.9415], ["F", "2i", 0.3672, 0.9433, 0.2277]]}}, "notes_on_the_results": {"notes": ["Through its 6 F, Ag shares faces with 2 Ba, and corners with 6 Ba. Through its 12 F, Ba shares faces with 2 Ag, edges with 6 Ba, and corners with 6 Ag.", "Another structure of this formula, one from our own calculations in space group C2/m, lies 5 meV per atom above the crystal, which counts as a tie, and its volume is about 3% larger.", "Without a U, the gap in r²SCAN of a compound with moments on an open d shell can be several times too narrow."]}, "run_times": {"relaxation_and_ground_state": ["The learned potential PET-MAD, first guess at the structure, which DFT may not use (8 atoms): 12 s on 4 vCPUs (AMD EPYC).", "r²SCAN single point, 8 runs (8 atoms): from 9 s (120 k-points, light settings) to 14 s (128 k-points, spin-polarised, light settings) on 4 vCPUs (AMD EPYC), summing to 1.7 min.", "r²SCAN single point, 11 runs (spin-polarised): from 8 s (16 atoms, 60 k-points, light settings) to 21 s (16 atoms, 180 k-points) on 16 vCPUs (AMD EPYC), summing to 2.1 min.", "r²SCAN relaxation (8 atoms, 168 k-points, spin-polarised, 7 steps): 19 s on 16 vCPUs (AMD EPYC).", "r²SCAN single point with band energies, 2 runs (16 atoms, 180 k-points, spin-polarised): 40 s (bands at 97 k-points) and 77 s (bands at 321 k-points) on 16 vCPUs (AMD EPYC).", "Together these used 77 vCPU-minutes."]}}